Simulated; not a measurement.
{"formula": "Zr2Pt4Zn3", "space_group": "C2/m", "property": "plasma frequency and Fermi velocity", "method": {"name": "r²SCAN", "program": "The DFT code and BoltzTraP2 26.3.1", "known_error": "In our tests on 28 metals, its plasma frequencies missed the measured ones by 13% in the median and were mostly too high, most of all in the magnets Fe and FeSn, at 1.7 and 2.6 times the measured."}, "notes": ["BoltzTraP2 interpolated the bands from 1231 irreducible k-points. The sums over the Fermi surface are at 300 K, without spin–orbit coupling. The plasma frequency is Drude's, unscreened. All electrons are taken to have one mean free path λ, which isn't calculated. Correlations that make electrons heavier are left out."], "values": {"plasma_frequency_eV": 3.74, "rms_fermi_velocity_1e5_m_per_s": 5.43, "resistivity_times_mean_free_path_1e-16_ohm_m2": 20.1, "lowest_plasma_frequency_eV": 2.6, "highest_plasma_frequency_eV": 4.48, "resistivity_times_mean_free_path_along_best_axis_1e-16_ohm_m2": 14.7, "resistivity_times_mean_free_path_along_worst_axis_1e-16_ohm_m2": 39.1}, "structure": {"cell": {"a": 8.78, "b": 4.077, "c": 8.451, "beta": 108.3}, "sites": [["Zr", "4i", 0.3158, 0, 0.7738], ["Pt", "4i", 0.0296, 0, 0.3384], ["Pt", "4i", 0.3444, 0, 0.1102], ["Zn", "2a", 0, 0, 0], ["Zn", "4i", 0.3528, 0, 0.4431]], "relaxed_in": "r²SCAN", "starting_structure": "a calculated one from the Alexandria database"}, "ground_state": {"method": "r²SCAN", "program": "dft", "energy_above_hull_meV_per_atom": 53, "magnetic_order": "none"}, "notes_on_the_results": {"notes": ["The plasma frequency is 4.48 eV at 8° from [10−1], 3.90 along b and 2.60 at 6° from [101], with a root mean square of 3.74. On their own k-mesh, these sums have 0.29 states per eV and atom at the Fermi level.", "The resistivity times λ is 14.7 × 10⁻¹⁶ Ω m² at 8° from [10−1], 18.0 along b and 39.1 at 6° from [101], with a harmonic mean of 20.1."]}, "run_times": {"this_property": ["r²SCAN single point with band energies, 5 runs (9 atoms, 300 k-points): from 10 s (bands at 164 k-points) to 26 s (bands at 1,231 k-points) on 16 vCPUs (AMD EPYC), summing to 84 s.", "BoltzTraP2, band interpolation and Boltzmann transport, 3 runs (9 atoms, 4 bands): from 4 s (164 irreducible k-points) to 8 s (1,231 irreducible k-points) on 4 vCPUs (AMD EPYC), summing to 16 s.", "Together these used 23 vCPU-minutes."]}}